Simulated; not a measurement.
{"formula": "V2MoB2", "space_group": "P4/mbm", "property": "optical response and colour of a metal", "method": {"name": "r²SCAN", "program": "dft", "known_error": "In our tests on 21 metals, its reflectance near 633 nm missed the measured one by 4 percentage points in the median, but by 19 to 28 in copper, TiN and AuAl₂, and in an earlier test by 38 in VN."}, "notes": ["The spectrum is that of independent particles, without local fields or spin–orbit coupling. The free electrons' damping isn't calculated, but taken as 0.1 eV. The transitions between bands are smeared by 0.1 eV, and their lifetimes, which would smooth peaks and dips, are left out.", "A reflectance is a flat surface's at normal incidence, and the colour is that of its mirror reflection in daylight. They and ε are means over polarisations. The film is free-standing and has that mean ε, and the sunlight is AM1.5G. The sphere is far smaller than the wavelength, and a value for a range is a mean over photon energy.", "The lowest plasmon is taken as the first energy at which ε₁ rises through zero with an ε₂ under 2, or under 5 if that zero is sharp. The strongest peak of energy loss can lie far higher. Over 8 eV ε₁ often grazes zero, so the plasmon can be many eV wide, and another zero could have counted. Its energy hasn't been tested against measurement."], "values": {"unscreened_plasma_energy_of_free_electrons_eV": 3.92, "least_unscreened_plasma_energy_over_polarisations_eV": 3.64, "polarisation_of_plasmon_and_onset": "along c", "lowest_plasmon_eV": 12.4, "interband_onset_eV": null, "reflectance_percent": {"450 nm": 55, "550 nm": 55, "633 nm": 53, "650 nm": 53}, "permittivity_at_633_nm": {"ε1": 7.3, "ε2": 25}, "interband_ε2": {"0.5 eV": 72, "0.75 eV": 50, "1 eV": 45, "1.25 eV": 35, "1.5 eV": 30, "2 eV": 25, "3 eV": 25, "5 eV": 13}, "colour_CIELAB": {"L*": 79, "a*": -1, "b*": -1, "C*": 1}, "sunlight_absorbed_by_an_opaque_piece_percent": 41, "daylight_through_a_10_nm_film_percent": 16, "width_of_hyperbolic_range_eV": 0.0, "absorption_of_a_small_sphere_in_water_um2_per_um3": {"400 to 700 nm": 9.5, "700 to 1350 nm": 4.2}, "mean_interband_ε2_from_800_to_2500_nm": 44}, "structure": {"cell": {"a": 5.834, "c": 3.042}, "sites": [["V", "4g", 0.1764, 0.6764, 0], ["Mo", "2b", 0, 0, 0.5], ["B", "4h", 0.3904, 0.8904, 0.5]], "relaxed_in": "r²SCAN", "starting_structure": "a calculated one from the Alexandria database"}, "ground_state": {"method": "r²SCAN", "program": "dft", "energy_above_hull_meV_per_atom": 58, "magnetic_order": "none"}, "notes_on_the_results": {"notes": ["The free electrons' plasma energy is 3.92 eV (3.6 across c and 4.4 along c). The plasmon is given for light polarised along c, where the crystal conducts best. That polarisation's ε₁ first rises through zero at 1.28 eV, but with an ε₂ of 31 that is too damped to count as a plasmon. The lowest zero that is sharp, or has little loss, is the plasmon at 12.40 eV.", "For light polarised along c, the ε₂ of the transitions between bands is already over 1 at 0.3 eV, the lowest energy that is looked at, so no onset is given. A clear window, in which it stays under 1 just above the plasmon, is looked for only where the plasmon lies under 5 eV.", "The absorption of a small sphere of it in water has no strong, clear peak between 0.5 and 5 eV, but rises to 42 μm² per μm³ by 5 eV. The sphere's plasmon needs ε₁ near −3.5 and a small ε₂.", "From 2.99 eV to 3.75 eV, ε₁ is negative for one polarisation and positive for another, and that is the widest of several such stretches. But to count as hyperbolic it has to be larger in size than ε₂ in both, and no such range is 0.05 eV wide. Within that stretch it comes nearest at 3.36 eV, where ε is −3.9 + 20i across c and 2.8 + 19i along c."]}, "run_times": {"this_property": ["r²SCAN single point with independent-particle optics (10 atoms, 576 k-points, 288-point k-mesh for the optics, 115 bands, k·p interpolation between the k-points): 57 s on 4 vCPUs (AMD EPYC)."]}}